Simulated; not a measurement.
{"formula": "KPb2Br5", "space_group": "P2_1/c", "property": "effective masses", "method": {"name": "r²SCAN+rVV10 without spin–orbit coupling or phonons, as the bare bands' conductivity masses, averaged over each edge's carriers at 300 K", "program": "The DFT code and BoltzTraP2 26.3.1", "known_error": "Without spin–orbit coupling, masses in compounds of Tl, Pb, Bi, Po or At can be far off, and in our tests on two lead chalcogenides were about four times the measured ones or more."}, "notes": ["A carrier's mass is the harmonic mean over directions.", "The distance to the next band is the least at one k-point, among the states within 0.1 eV of the edge.", "Spin–orbit coupling on its heavy atoms can change the masses markedly.", "Coordinates of k are in the reciprocal axes of the conventional cell.", "The remaining notes are on the crystal's structure and ground state.", "Without spin–orbit coupling, the gap in r²SCAN+rVV10 of a halide of Tl or Pb is typically about 10% too narrow.", "With spin–orbit coupling a gap in r²SCAN+rVV10 is usually too narrow, so it needn't be nearer the real one than the gap without."], "caution": "The crystal's structure or ground state is in some doubt; see the notes after the results.", "structure": {"cell": {"a": 9.214, "b": 8.318, "c": 13.005, "beta": 90.01}, "sites": [["K", "4e", 0.0078, 0.0516, 0.3289], ["Pb", "4e", 0.2446, 0.5717, 0.4937], ["Pb", "4e", 0.4892, -0.0082, 0.6766], ["Br", "4e", 0.043, 0.1803, 0.083], ["Br", "4e", 0.267, 0.1548, 0.8122], ["Br", "4e", 0.2632, 0.6885, 0.7211], ["Br", "4e", 0.2749, 0.5376, 0.9981], ["Br", "4e", 0.4569, 0.1657, 0.0979]], "relaxed_in": "r²SCAN+rVV10", "starting_structure": "a calculated one from the Materials Project"}, "values": {"electron_mass_mₑ": 1.3, "electron_masses_by_direction_mₑ": {"along b": 1.0, "at 12° from the normal to the bc plane": 1.3, "at 12° from c": 1.7}, "electron_density_of_states_mass_mₑ": 2.8, "effective_density_of_conduction_states_at_300_K_per_cm3": 1.2e+20, "conduction_bottom_at": "near k = (0.06, 0.42, 0.4)", "distance_to_the_next_conduction_band_eV": 0.0, "hole_mass_mₑ": 1.9, "hole_masses_by_direction_mₑ": {"at 11° from c": 1.2, "along b": 2.7, "at 11° from the normal to the bc plane": 2.8}, "hole_density_of_states_mass_mₑ": 2.9, "effective_density_of_valence_states_at_300_K_per_cm3": 1.3e+20, "valence_top_at": "near k = (0.23, 0, 0.05)", "distance_to_the_next_valence_band_eV": 0.01}, "ground_state": {"method": "r²SCAN+rVV10", "program": "dft", "energy_above_hull_meV_per_atom": 0, "magnetic_order": "none"}, "notes_on_the_results": {"notes": ["The remaining notes are on the crystal's structure and ground state.", "Learned potentials relaxed some other structures of this formula and put them higher, and DFT didn't calculate them, so one may still be lower.", "The ground state's band edges weren't searched for again with spin–orbit coupling, so its gap with that may be too wide."]}, "run_times": {"this_property": ["r²SCAN+rVV10 single point with band energies, 7 runs (32 atoms, 12 k-points): from 10 s (bands at 2 k-points) to 2.2 min (bands at 320 k-points) on 16 vCPUs (AMD EPYC), summing to 8.3 min.", "BoltzTraP2, band interpolation and Boltzmann transport (32 atoms, 10 bands, 644 irreducible k-points): 10 s on 4 vCPUs (Intel Xeon).", "Together these used 2.2 vCPU-hours."]}}